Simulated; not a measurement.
{"formula": "Cs8Fe2O7", "space_group": "P2_1/c", "property": "magnetic ground state among collinear orders", "method": {"name": "r²SCAN+U (U = 2.5 eV on Fe)", "program": "dft", "known_error": "On oxides and halides with a U in our tests, it told rightly whether a magnet has a net moment or is an antiferromagnet in 158 of 184, missed measured ordered moments by 0.3 μB on average, and gave an order to 10 of 11 that really have none. Its competing phases and elements may have used any of our builds. Put on one zero, their energies agreed within 0.13 meV per atom in nine of ten, but about one magnetic run in fifty ended in another state."}, "notes": ["The moments are spins alone, and a site's is that within a sphere whose radius is about 0.4 of its atom's shortest bond.", "A label such as O2 counts that element's sites, in the structure's order.", "In our tests on oxides, the gap in r²SCAN with a U missed measured ones by 0.5 eV on average, and was about as often too wide as too narrow."], "caution": "Some of these results are doubtful; see the notes after them.", "structure": {"cell": {"a": 7.4, "b": 17.992, "c": 7.223, "beta": 119.13}, "sites": [["Cs", "4e", 0.2172, 0.1923, 0.7628], ["Cs", "4e", 0.2298, 0.5074, 0.2674], ["Cs", "4e", 0.246, 0.7142, 0.2905], ["Cs", "4e", 0.3627, 0.0837, 0.3555], ["Fe", "4e", 0.1371, 0.594, 0.6367], ["O", "2a", 0, 0, 0], ["O", "4e", 0.0296, 0.1729, 0.0419], ["O", "4e", 0.1496, 0.6047, 0.904], ["O", "4e", 0.4033, 0.5974, 0.6613]], "relaxed_in": "r²SCAN+U (U = 2.5 eV on Fe)", "starting_structure": "a calculated one from the Materials Project"}, "values": {"magnetic_order": "antiferromagnetic", "kind_of_order_is_decided_in_this_method": true, "net_moment_μB_per_formula_unit": 0.0, "site_moments_μB": {"Fe": [3.69, -3.69], "O2": [0.18, -0.18], "O3": [0.19, -0.19], "O4": [0.2, -0.2]}, "list_of_orders": [{"order": "spins opposed in all of the Fe–Fe pairs at 3.99 Å, all at 6.35 Å and half at 6.67 Å", "energy_meV_per_magnetic_atom": -61}, {"order": "spins opposed in all of the Fe–Fe pairs at 3.99 Å, none at 6.35 Å and none at 6.67 Å", "energy_meV_per_magnetic_atom": -61}, {"order": "the ground state's order (spins opposed in all of the Fe–Fe pairs at 3.99 Å, all at 6.35 Å and all at 6.67 Å)", "energy_meV_per_magnetic_atom": -61}, {"order": "spins opposed in all of the Fe–Fe pairs at 3.99 Å, none at 6.35 Å and half at 6.67 Å", "energy_meV_per_magnetic_atom": -60}, {"order": "parallel spins", "energy_meV_per_magnetic_atom": 0}]}, "ground_state": {"method": "r²SCAN+U", "program": "dft", "energy_above_hull_meV_per_atom": 0}, "notes_on_the_results": {"notes": ["By their coarse meshes of k-points, the list's energies can be several meV off.", "Spins are opposed in all of the Fe–Fe pairs at 3.94 Å. The spins form alternating (010) layers, 3.4 to 5.6 Å apart. The pairs that O bridges at over 140° are Fe–O–Fe at 3.94 Å (180°), all opposed.", "This is the lowest state found from 14 collinear starts. The list's distances and energies, per Fe, are from rougher runs with fewer k-points, on the structure relaxed from parallel spins. With the two compared states relaxed and with the full k-points, this state lies 63 meV per Fe below parallel spins. The order that is lowest in the list has no final run to set against this one, so the pattern of the opposed spins is in doubt. The list leaves out further states, from −60 up."]}}